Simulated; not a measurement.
{"formula": "CaSc2Ga4", "space_group": "Immm", "property": "relaxed structure and formation energy", "method": {"name": "r²SCAN", "program": "dft", "known_error": "On alloys and other crystals with few anions or none in our tests, it missed measured formation enthalpies by 0.05 eV per atom and volumes by 1.5% on average. Its competing phases and elements may have used any of our builds. Put on one zero, their energies agreed within 0.13 meV per atom in nine of ten, but about one magnetic run in fifty ended in another state."}, "notes": ["The hull is built from a list of measured and predicted phases of these elements, in the same method. Most of those were relaxed by a learned potential and then loosely by DFT, which in a few left the potential's cell as it was.", "In our tests the cohesive energies of 22 transition metals missed by 0.4 eV per atom on average, and a compound carries its elements' errors in proportion.", "The states at the Fermi level are averaged over about 0.1 eV.", "A label such as Ga1 counts that element's sites, in the structure's order.", "The formation energy is relative to fcc Ca, hcp Sc (ferromagnetic in r²SCAN, unlike the real metal; the moments lower that metal by about 40 meV per Sc atom) and α-Ga.", "Our list of phases has no other structure of this formula, so none was compared."], "values": {"formation_energy_eV_per_atom": -0.597, "energy_above_hull_meV_per_atom": 51, "cohesive_energy_eV_per_atom": 3.67, "band_gap_eV": 0.0, "states_at_fermi_level_per_eV_per_atom": 0.6, "unenhanced_sommerfeld_coefficient_mJ_per_K2_per_mol_of_atoms": 1.41, "density_g_per_cm3": 4.67, "volume_Å3_per_atom": 20.78, "magnetic_order": "none", "dimensions_of_bonding": 3, "is_polar": false, "nearest_neighbours_Å": {"Ga–Ga": 2.51, "Sc–Ga": 2.82, "Ca–Ga": 3.13}, "neighbours": {"Ca": "12 Ga (8 at 3.13 and 4 at 3.38 Å)", "Sc": "7 Ga (1 at 2.82, 2 at 2.89 and 4 at 2.93 Å) and 4 Sc at 3.60 Å", "Ga1": "3 Ga (2 at 2.51 and 1 at 2.52 Å), 2 Sc at 2.89 Å and 4 Ca at 3.13 Å", "Ga2": "2 Ga at 2.51 Å (109° apart), 5 Sc (1 at 2.82 and 4 at 2.93 Å) and 2 Ca at 3.38 Å"}, "shortest_distances_of_other_pairs_Å": {"Ca–Sc": 3.92}, "lowest_mixture_of_other_formulas": [{"formula": "ScGa", "space_group": "Cmcm", "share_of_atoms": 0.571, "formation_energy_eV_per_atom": -0.683, "structure_is_from": "the Materials Project"}, {"formula": "CaGa2", "space_group": "P6_3/mmc", "share_of_atoms": 0.429, "formation_energy_eV_per_atom": -0.601, "structure_is_from": "the Materials Project"}], "energy_above_that_mixture_meV_per_atom": 51}, "structure": {"cell": {"a": 4.005, "b": 4.09, "c": 17.758}, "sites": [["Ca", "2a", 0, 0, 0], ["Sc", "4j", 0.5, 0, 0.3116], ["Ga", "4i", 0, 0, 0.429], ["Ga", "4j", 0.5, 0, 0.153]], "relaxed_in": "r²SCAN", "before_relaxation": {"source": "a calculated one from the Alexandria database", "space_group": "Immm", "cell": {"a": 3.753, "b": 4.218, "c": 18.312}, "sites": [["Ca", "2a", 0, 0, 0], ["Sc", "4j", 0.5, 0, 0.3076], ["Ga", "4i", 0, 0, 0.4287], ["Ga", "4j", 0.5, 0, 0.1532]]}}, "notes_on_the_results": {"notes": ["DFT reaches this structure both by itself and after a learned potential has taken the relaxation's first steps. No distortion of lower symmetry was looked for, except any that an order of spins or orbitals brings, so the crystal may be unstable against one.", "No lower state came from starting with parallel or opposed spins."]}, "run_times": {"relaxation_and_ground_state": ["The learned potential PET-MAD, first guess at the structure, which DFT may not use (7 atoms): 16 s on 4 vCPUs (AMD EPYC).", "r²SCAN single point, 10 runs (7 atoms): from 8 s (64 k-points, spin-polarised) to 22 s (243 k-points, spin-polarised, light settings) on 4 vCPUs (AMD EPYC), summing to 2.0 min.", "r²SCAN single point, 4 runs (14 atoms, spin-polarised, light settings): from 9 s (144 k-points) to 13 s (120 k-points) on 16 vCPUs (AMD EPYC), summing to 45 s.", "r²SCAN relaxation, 3 runs (7 atoms, 5 steps): from 16 s (243 k-points) to 26 s (100 k-points, spin-polarised) on 4 vCPUs (AMD EPYC), summing to 68 s.", "r²SCAN relaxation (7 atoms, 320 k-points, 10 steps): 15 s on 16 vCPUs (AMD EPYC).", "r²SCAN single point with band energies (7 atoms, 320 k-points, bands at 282 k-points): 11 s on 16 vCPUs (AMD EPYC).", "Together these used 32 vCPU-minutes."]}}